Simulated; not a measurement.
{"formula": "CdFeSn(PO4)3", "space_group": "R3c", "property": "orbital make-up of the electronic states", "method": {"name": "r²SCAN+U (U = 2.5 eV on Fe), with Löwdin's projections of the states", "program": "our DFT code", "known_error": "In our tests on eleven compounds of Cr to Ni, VASP's U, which acts on other orbitals than our DFT code's, gave the d states 1 to 9 points more of the valence edge, in one made the lowest empty state another band's, and moved the d states' centre up by up to 0.4 eV and the anion's p down by up to 0.6 in the five where those were compared, while another choice of orbitals often changes a share by 10 to 60% of itself."}, "notes": ["Our DFT code projects the states on free atoms' orbitals, made orthogonal by Löwdin's method, and our own script averages over energy, so counts and shares are approximate.", "A shell's centre is the mean energy of the middle 80% of its filled states, over all its element's atoms, and its marks are the means around their 10% and 90% points. Its count includes its share of the bonds, so a formally empty shell has one too.", "What a shell has below the lowest energy that is counted, as in the 2s bands of N, O and F, is left out, so its count can be short.", "In our tests against measurement (in arXiv:1505.05245 and arXiv:2007.11150), r²SCAN put the d states of Zn and Cd 1.6 to 3.2 eV too high.", "Energies are from the valence-band top, and states are counted down to −12 eV, or −17 for Cd 4d and Sn 5s. A shell may have gaps between its marks, so its centre is a mean and needn't be a level. Weight in a distant band can pull a mark far out, and the centre too.", "The U lowers the filled states of the shell that it acts on and raises the empty ones, so these figures depend on its size.", "The shares of the highest filled and the lowest empty state are means over any states that are degenerate with them. Those within 0.3 eV can differ, since a flatter band nearby can outweigh that state.", "The rest of the states lies in shells that aren't named, such as most elements' outer s, or in no orbital, as between the atoms. Most metals' empty p shells aren't projected on, so their neighbours' counts and shares take in part of that weight.", "These states are calculated without spin–orbit coupling, which would split Sn 5p.", "The remaining notes are on the crystal's structure and ground state.", "In our tests on oxides, the gap in r²SCAN with a U missed measured ones by 0.5 eV on average, and was about as often too wide as too narrow.", "r²SCAN+U can choose the wrong magnetic order, or give one to a crystal that really has none."], "structure": {"cell": {"a": 8.645, "c": 21.684}, "sites": [["Cd", "6a", 0, 0, -0.0007], ["Fe", "6a", 0, 0, 0.1437], ["Sn", "6a", 0, 0, 0.3508], ["P", "18b", 0.0019, 0.2944, 0.2458], ["O", "18b", 0.0015, 0.1948, 0.1885], ["O", "18b", 0.0162, 0.1834, 0.9152], ["O", "18b", 0.1378, 0.4601, 0.9726], ["O", "18b", 0.1692, 0.4802, 0.2451]], "relaxed_in": "r²SCAN+U (U = 2.5 eV on Fe)", "starting_structure": "a calculated one from the Materials Project"}, "values": {"filled_shells": {"Cd 4d": {"electrons_per_atom": 10.0, "centre_eV": -6.39, "lower_mark_eV": -7.2, "upper_mark_eV": -4.7}, "Fe 3d": {"electrons_per_atom": 5.6, "centre_eV": -5.66, "lower_mark_eV": -7.7, "upper_mark_eV": -1.8}, "Sn 5s": {"electrons_per_atom": 0.6, "centre_eV": -8.59, "lower_mark_eV": -10.1, "upper_mark_eV": -4.2}, "Sn 5p": {"electrons_per_atom": 0.9, "centre_eV": -5.99, "lower_mark_eV": -8.7, "upper_mark_eV": -2.6}, "P 3p": {"electrons_per_atom": 1.0, "centre_eV": -5.14, "lower_mark_eV": -7.3, "upper_mark_eV": -2.5}, "O 2p": {"electrons_per_atom": 5.1, "centre_eV": -2.93, "lower_mark_eV": -7.1, "upper_mark_eV": -0.6}}, "shares_within_0.3_eV_of_the_valence_band_top_percent": {"O 2p": 95, "Fe 3d": 3, "Cd 4d": 1, "the rest": 1}, "shares_within_0.3_eV_of_the_conduction_band_bottom_percent": {"Fe 3d": 90, "O 2p": 8, "P 3p": 1, "the rest": 2}, "shares_of_the_highest_filled_state_percent": {"O 2p": 99, "the rest": 1}, "shares_of_the_lowest_empty_state_percent": {"Fe 3d": 91, "O 2p": 5, "P 3p": 1, "the rest": 2}}, "ground_state": {"method": "r²SCAN+U", "program": "our DFT code", "energy_above_hull_meV_per_atom": 0, "magnetic_order": "antiferromagnetic"}, "run_times": {"this_property": ["Our DFT code, r²SCAN+U single point with density of states (36 atoms, 4×4×4 k-mesh, 8×8×8 k-mesh for the density of states, spin-polarised): 8.5 min on 16 vCPUs (Intel Xeon)."]}}